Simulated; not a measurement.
{"step": "Nb(CO)* → Nb* + CO*", "face": "NbSi₂(10-12)", "about": "Part of a network of reactions for the thermal atomic layer deposition of NbSi2 on itself. The slab was cut from the crystal at rev-vdW-DF2's lattice (a = 4.810, c = 6.607 Å), and is 7.6 Å thick, with its lowest 52% of atoms held and Si outermost. In rev-vdW-DF2 it had the lowest surface energy, by only 1 to 3%, of 24 endings of 6 low-index faces that aren't polar, each in its smallest cell, at chemical potentials midway between those of the film's equilibria with its two neighbouring solids. In rev-vdW-DF2's tests of this slab with Cl, CO and an adatom, a finer k-mesh than the energies' moved an energy of adsorption by up to 0.006 eV (0.5%), a wider cell (where the site was the same) by 0.01 eV (1.0%), and more held layers by 0.03 eV (2.5%), where the percentages are of those energies' mean size.", "method": "Plane-wave PAW DFT in our DFT code. rev-vdW-DF2 made the structures and vibrations, from starts that learned potentials proposed, and r²SCAN+rVV10, optB88-vdW and RPBE are single points on those structures. optB88-vdW is close kin to rev-vdW-DF2, so their agreement shows little, and RPBE has no dispersion, so it binds large fragments too weakly. A star marks what is adsorbed. Each fragment is alone in its cell on a clean face, where a film that grows is crowded and rough. Energies are electronic, with no zero-point energy unless they say so. The slab is Nb27Si60, with its lowest 45 atoms held, in a cell of 1.53 nm² by 25 Å, with a dipole correction. Its k-mesh is 2×2 shifted for structures and 3×3 shifted for energies, which are extrapolated from a Gaussian smearing of 0.2 eV. Each energy had a search for lower electronic states. rev-vdW-DF2's also tested for a magnet, and the other methods have spin only where it found one. Wavenumbers are with the slab held still, so by the reduced mass the stretch of a bond to one of its atoms is too low, by up to about half where that atom is much the lighter. Reactants and products are each at their lowest found, and apart, from runs that aren't among those timed here. Atoms count as bonded within 1.22 times the sum of their covalent radii plus 0.1 Å, and hollows of different stacking aren't told apart.", "search": "The learned potential PET-MAD began 18 scans and 40 guesses with the bonds half made, and refined the lowest, which it also tried at 24 other places. Another learned potential climbed from 32 copies of the lowest tops. DFT tried 1 of the lowest paths, and a lower one may exist. Moves between sites and conformers are taken to be faster than the step. One calculator jumped between all these structures, which is the likely cause of any warning on its trajectory's energy.", "known_errors": ["Against 15 barriers of small molecules on Ru, Rh, Ir and NiAl, derived from measurements (three are those of functionals that match molecular beams, one of them RPBE), the mean absolute error was 0.41 eV (46% of the mean size) in rev-vdW-DF2, 0.50 (55%) in r²SCAN+rVV10, 0.35 (39%) in optB88-vdW and 0.16 (18%) in RPBE. On average rev-vdW-DF2 put the 7 from the gas 0.56 eV (77%) too low, the 5 splittings on the surface 0.29 eV (31%) too low and the 3 recombinations 0.28 eV (22%) too high. In rev-vdW-DF2, 29 differences between them of over 0.2 eV (0.87 on average) were 58% off, and 86% had the right sign. So rev-vdW-DF2 missed our pass mark (0.2 eV and 25%, with differences under 50% off and 85% right in sign). RPBE met it. Trends between faces are barely tested. No measured case had a halogen, a precursor or a large ligand, or was on Mo or a silicide.", "In all 26 whole reactions that were checked against tabulated enthalpies (of metal halides, carbonyls and RuO₄), all four methods put the way from the gaseous precursor to the film too far uphill, by a mean 1.6 to 1.9 eV a molecule (47% to 57% of the mean size). Their spread doesn't show this error, and how it's shared among the steps is unknown.", "A random 162 steps were searched again on PET-MAD alone, about three times as hard and from another seed. In rev-vdW-DF2 its top was over 0.1 eV lower (about 14% of a typical barrier) in 24, and that much higher in 11. Only 10 of the lower ones were converged saddles that lead to the products, and those were at most 0.5 eV lower.", "As a test of the program alone, VASP made r²SCAN+rVV10 single points on the same structures for 1099 steps of smaller fragments without spin. Its barriers differed from our DFT code's by a mean 0.004 eV (0.6% of their mean size), and by at most 0.03."], "outcome": "The top is a saddle that was converged on DFT's forces, with a negative curvature along its mode. DFT relaxations from its two sides gave the structures before and after it. Those could stop at 0.05 eV/Å, so either may be a shelf and no true minimum.", "top_above_the_reactants_eV": {"rev-vdW-DF2": 0.82, "r²SCAN+rVV10": 0.9, "optB88-vdW": 0.83, "RPBE": 0.5, "range": "0.40 eV, 52% of their mean size (0.08 eV without RPBE)"}, "reaction_energy_eV": {"rev-vdW-DF2": 0.51, "r²SCAN+rVV10": 0.32, "optB88-vdW": 0.51, "RPBE": 0.24, "range": "0.27 eV, 68% of their mean size (0.19 eV without RPBE)", "signs": "agree"}, "rates": {"about": "By transition-state theory, at kT/h over the highest in free energy of the top and the two sides, with no tunnelling, diffusion or count of equivalent paths. Where two fragments meet, a constant is per site, and is to be multiplied by both coverages. The adsorbate's atoms vibrate harmonically on a rigid slab, with imaginary modes and those under 50 cm⁻¹ raised to that, which understates the entropy of what is loosely bound.", "°C": [200, 300, 400], "forward": {"rev-vdW-DF2_zero_point_change_to_the_top_eV": 0.0, "rev-vdW-DF2_prefactor_over_the_top_at_300_°C_per_s": "3.6e+13", "log10_rate_constant_per_s": {"rev-vdW-DF2": [4.8, 6.4, 7.5], "r²SCAN+rVV10": [4.0, 5.7, 6.9], "optB88-vdW": [4.7, 6.3, 7.4], "RPBE": [8.2, 9.1, 9.8], "range": [4.2, 3.4, 2.9], "range_without_RPBE": [0.8, 0.7, 0.6]}}, "backward": {"rev-vdW-DF2_zero_point_change_to_the_top_eV": -0.01, "rev-vdW-DF2_prefactor_over_the_top_at_300_°C_per_s": "2.7e+12", "log10_rate_constant_per_s": {"rev-vdW-DF2": [9.3, 9.9, 10.3], "r²SCAN+rVV10": [6.5, 7.5, 8.2], "optB88-vdW": [9.2, 9.8, 10.2], "RPBE": [9.7, 10.2, 10.6], "range": [3.2, 2.7, 2.4], "range_without_RPBE": [2.8, 2.4, 2.1]}}}, "in_rev-vdW-DF2": {"apart": {"Nb(CO)*": "Nb to 3 Nb and 3 Si; C to 2 Nb and 1 Si", "Nb*": "Nb to 3 Nb and 6 Si", "CO*": "C to 1 Nb"}, "along_the_path": {"before": {"eV_against_the_top_on_the_structures_mesh": -0.3, "parting_Nb1–C2_Å": 2.24, "bonded": "Nb to 2 Nb and 5 Si; C to 1 Nb"}, "top": {"eV_against_the_top_on_the_structures_mesh": 0.0, "parting_Nb1–C2_Å": 2.93, "bonded": "Nb to 2 Nb and 5 Si; C to 1 Nb"}, "after": {"eV_against_the_top_on_the_structures_mesh": -0.02, "parting_Nb1–C2_Å": 3.38, "bonded": "Nb to 2 Nb and 5 Si; C to 1 Nb"}}, "at_the_top": {"bonds_to_the_slab_Å": {"Nb1–Si(s)": [2.48, 2.57, 2.64, 2.65, 2.71], "Nb1–Nb(s)": [3.11, 3.12], "C2–Nb(s)": [2.1]}, "own_bonds_Å": {"C2–O3": 1.17}, "bader_charge_e": 0.21, "bader_charges_e": {"Nb1": 0.69, "C2": 0.65, "O3": -1.13}, "work_function_eV": {"clean": 4.98, "with_it": 4.68}, "d_band_centre_of_the_bonded_atoms_when_clean_eV": 0.64, "largest_move_of_a_slab_atom_Å": 0.37, "wavenumbers_cm-1": "50i 42 110 169 208 348 368 404 1861", "structure_Å": "Nb1 0.00 0.00 0.84; C2 0.55 2.81 1.48; O3 0.53 2.78 2.65; Si(s) -0.19 0.12 -1.62; Nb(s) 0.58 2.68 -0.62; Nb(s) -2.59 -0.82 -0.69; Si(s) 1.63 -1.45 -0.66; Si(s) 2.36 0.85 0.00; Si(s) -0.73 -2.48 0.03; Si(s) -1.86 1.61 0.10"}}, "doubts": ["Some of these results are doubtful; see the notes after them."], "notes_on_the_results": {"doubts": ["Nb(CO)* moves an atom of the slab by 1.28 Å, so it doesn't simply lie on the face as that was cut.", "Nb* moves an atom of the slab by 0.81 Å, so it doesn't simply lie on the face as that was cut."]}, "run_times": ["a search for a fragment's poses with the learned potential PET-MAD (90 atoms): 977 s on 16 vCPUs (Intel Xeon).", "a search for a step's saddles with the learned potential PET-MAD (90 atoms): 1,990 s on 16 vCPUs (Intel Xeon).", "rev-vdW-DF2 search for a saddle and its ends in our DFT code, with the learned potential PET-MAD choosing the steps (90 atoms): 378 s on 16 vCPUs (AMD EPYC).", "rev-vdW-DF2 relaxation of a slab in our DFT code (87 atoms): 33 s on 16 vCPUs (AMD EPYC).", "rev-vdW-DF2 single point on a slab in our DFT code, with a search for lower electronic states, 3 runs (87 to 90 atoms): 16 to 346 s each on 16 vCPUs (AMD EPYC, Intel Xeon).", "r²SCAN+rVV10 single point on a slab in our DFT code, with a search for lower electronic states, 2 runs (87 to 90 atoms): 89 to 322 s each on 16 vCPUs (AMD EPYC).", "optB88-vdW single point on a slab in our DFT code, with a search for lower electronic states, 2 runs (87 to 90 atoms): 47 to 48 s each on 16 vCPUs (AMD EPYC).", "RPBE single point on a slab in our DFT code, with a search for lower electronic states, 2 runs (87 to 90 atoms): 24 to 38 s each on 16 vCPUs (AMD EPYC).", "searches for saddles and their ends with a learned potential, and not DFT (90 atoms): 72 s on one shared H100.", "rev-vdW-DF2 force constants of an adsorbate by finite differences in our DFT code (90 atoms): 418 s on 16 vCPUs (Intel Xeon)."]}